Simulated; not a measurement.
{"formula": "Nb4Co2C", "space_group": "Fd-3m", "property": "orbital make-up of the electronic states", "method": {"name": "r²SCAN, with Löwdin's projections of the states", "program": "our DFT code", "known_error": "In our tests on 61 crystals, our DFT code and VASP agreed within 0.05 eV on a centre and 1 point on a share nine times in ten, but another choice of orbitals often changes a share by 10 to 60% of itself, and typically moves a centre by 0.1 eV, or by 0.3 for an early metal's d and 0.7 for a metal's p."}, "notes": ["Our DFT code projects the states on free atoms' orbitals, made orthogonal by Löwdin's method, and our own script averages over energy, so counts and shares are approximate.", "A shell's centre is the mean energy of the middle 80% of its filled states, over all its element's atoms, and its marks are the means around their 10% and 90% points. Its count includes its share of the bonds, so a formally empty shell has one too.", "Energies are from the Fermi level, and states are counted down to −12 eV, or −17 for Nb 4d and C 2p. A shell may have gaps between its marks, so its centre is a mean and needn't be a level. Weight in a distant band can pull a mark far out, and the centre too.", "Densities of states are of both spins, and are converged to about 5%, except beside narrow peaks and in dips. Those at the Fermi level are averaged over about 0.1 eV, so beside a steep edge they take in its tail.", "The rest of the states lies in shells that aren't named, such as most elements' outer s, or in no orbital, as between the atoms. Most metals' empty p shells aren't projected on, so their neighbours' counts and shares take in part of that weight.", "The remaining notes are on the crystal's structure and ground state.", "r²SCAN puts the magnetic metals Cr, Fe and Co too low in energy beside many of their compounds, so one that has been made can seem unstable, most of all where that element is among its competing phases.", "r²SCAN can give a metal moments that are too large, or that the real one lacks, and can choose the wrong order."], "values": {"filled_shells": {"Nb 4d": {"electrons_per_atom": 4.2, "centre_eV": -2.46, "lower_mark_eV": -5.1, "upper_mark_eV": -0.5}, "Co 3d": {"electrons_per_atom": 7.7, "centre_eV": -2.33, "lower_mark_eV": -3.8, "upper_mark_eV": -0.7}, "C 2p": {"electrons_per_atom": 3.2, "centre_eV": -4.08, "lower_mark_eV": -5.6, "upper_mark_eV": -2.2}}, "states_at_the_fermi_level_per_eV_per_atom": 0.72, "mean_states_per_eV_per_atom_in_ranges_from_the_fermi_level": {"−1.5 to 0 eV": 1.01, "−0.3 to 0 eV": 0.85, "0 to 0.3 eV": 0.62, "0 to 1.5 eV": 0.67}, "shares_at_the_fermi_level_percent": {"Nb 4d": 46, "Co 3d": 45, "C 2p": 1, "the rest": 8}, "states_at_the_fermi_level_per_eV_per_atom_of_its_element": {"Nb 4d": 0.58, "Co 3d": 1.12, "C 2p": 0.071}}, "structure": {"origin_choice": 2, "cell": {"a": 11.683}, "sites": [["Nb", "16c", 0, 0, 0], ["Nb", "48f", 0.4391, 0.125, 0.125], ["Co", "32e", 0.2071, 0.2071, 0.2071], ["C", "16d", 0.5, 0.5, 0.5]], "relaxed_in": "r²SCAN", "starting_structure": "a calculated one from the Materials Project"}, "ground_state": {"method": "r²SCAN", "program": "our DFT code", "energy_above_hull_meV_per_atom": 25, "magnetic_order": "ferromagnetic"}, "notes_on_the_results": {"notes": ["Within 1.5 eV of the Fermi level the density of states, per eV and atom and averaged over about 0.1 eV, is highest (1.28) at −1.00 eV. Within 1.5 eV of the Fermi level it is lowest (0.51) at +1.05 eV."]}, "run_times": {"this_property": ["Our DFT code, r²SCAN single point with density of states (28 atoms, 6×6×6 k-mesh, 10×10×10 k-mesh for the density of states, spin-polarised): 99 s on 16 vCPUs (AMD EPYC)."]}}